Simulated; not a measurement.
{"formula": "LaSe2F", "space_group": "Imma", "property": "band gap", "method": {"name": "HSE06, without phonons or spin–orbit coupling", "program": "dft", "known_error": "In our tests HSE06 closed several narrow gaps, of up to 0.3 eV, and an optical one of 0.75 eV. A zero can also be false where the real crystal has a lower symmetry."}, "notes": ["The calculation keeps the crystal's symmetry, so it could miss a gap that needs orbitals or charges to order, or atoms to pair."], "caution": "Some of these results are doubtful; see the notes after them.", "values": {"band_gap_eV": 0.0}, "structure": {"cell": {"a": 4.295, "b": 5.94, "c": 14.414}, "sites": [["La", "4e", 0, 0.25, 0.3753], ["Se", "4a", 0, 0, 0], ["Se", "4e", 0, 0.25, 0.7088], ["F", "4e", 0, 0.25, 0.2025]], "relaxed_in": "r²SCAN", "starting_structure": "a calculated one from the Alexandria database"}, "ground_state": {"method": "r²SCAN", "program": "dft", "energy_above_hull_meV_per_atom": 91, "band_gap_eV": 0.0, "magnetic_order": "ferromagnetic", "kind_of_order_is_decided_in_this_method": false}, "notes_on_the_results": {"notes": ["HSE06 loses the moments that r²SCAN has, so its result is for a state without any.", "The remaining notes are on the crystal's structure and ground state.", "The magnetic order is undecided, since no order with opposed spins was tried. DFT often gives a metal weak moments that the real one lacks, so this one's may not be real."]}, "run_times": {"this_property": ["HSE06 single point with band energies (8 atoms, 135 k-points, bands at 7 k-points, spin-polarised): 67 s on 16 vCPUs (Intel Xeon)."]}}